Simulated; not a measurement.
{"formula": "Na3CrV2Te6", "space_group": "C2/m", "property": "Bader charges", "method": {"name": "r²SCAN+rVV10, with Bader's analysis of the density", "program": "our DFT code", "known_error": "In our tests on over 100 crystals, our DFT code's and VASP's mean charges of an element differed by 0.01 e in the median, and by about 0.3 e at most, in perchlorates, where our DFT code's match a calculation with all the electrons."}, "notes": ["A Bader charge is not an oxidation state: in a salt it's usually smaller, and in an alloy it also counts how the atoms share the space.", "Our own script averages the atoms' charges, and gives any maximum of the density on a bond between two like atoms of a non-metal or metalloid to those atoms.", "Electrons between the atoms, as in an electride, count as an atom's unless the density has a maximum there.", "The values leave out spin–orbit coupling.", "The remaining notes are on the crystal's structure and ground state.", "r²SCAN+rVV10 can give a metal moments that are too large, or that the real one lacks, and can choose the wrong order."], "caution": "The crystal's structure or ground state is in some doubt; see the notes after the results.", "structure": {"cell": {"a": 7, "b": 11.959, "c": 7.752, "beta": 107.34}, "sites": [["Na", "2a", 0, 0, 0], ["Na", "4g", 0, 0.3251, 0], ["Cr", "2d", 0, 0.5, 0.5], ["V", "4h", 0, 0.1524, 0.5], ["Te", "4i", 0.2484, 0, 0.7178], ["Te", "8j", 0.2284, 0.3325, 0.7021]], "relaxed_in": "r²SCAN+rVV10", "starting_structure": "a calculated one from the Alexandria database"}, "values": {"mean_charges_e": {"Na": 0.84, "Cr": 1.03, "V": 1.18, "Te": -0.98}, "mean_basin_volumes_Å3": {"Na": 9.9, "Cr": 12.3, "V": 12.5, "Te": 40.4}}, "ground_state": {"method": "r²SCAN+rVV10", "program": "our DFT code", "energy_above_hull_meV_per_atom": 8, "magnetic_order": "ferromagnetic", "kind_of_order_is_decided_in_this_method": false}, "notes_on_the_results": {"notes": ["The remaining notes are on the crystal's structure and ground state.", "The magnetic order is undecided, since the lowest states are too close to rank with confidence."]}, "run_times": {"this_property": ["Our DFT code, r²SCAN+rVV10 single point with Bader charges (12 atoms, 294 k-points, spin-polarised): 2.6 min on 16 vCPUs (Intel Xeon)."]}}